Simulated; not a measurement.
{"formula": "Rh6Ir2Zn", "space_group": "C2/m", "property": "plasma frequency and Fermi velocity", "method": {"name": "r²SCAN", "program": "The DFT code and BoltzTraP2 26.3.1", "known_error": "In our tests on 28 metals, its plasma frequencies missed the measured ones by 13% in the median and were mostly too high, most of all in the magnets Fe and FeSn, at 1.7 and 2.6 times the measured."}, "notes": ["The sums over the Fermi surface are at 300 K, without spin–orbit coupling. The plasma frequency is Drude's, unscreened. All electrons are taken to have one mean free path λ, which isn't calculated. Correlations that make electrons heavier are left out."], "caution": "Some of these results are doubtful; see the notes after them.", "structure": {"cell": {"a": 8.493, "b": 3.806, "c": 8.076, "beta": 108.06}, "sites": [["Rh", "4i", 0.0016, 0, 0.3305], ["Rh", "4i", 0.3335, 0, 0.4444], ["Rh", "4i", 0.3344, 0, 0.1083], ["Ir", "4i", 0.3272, 0, 0.7739], ["Zn", "2a", 0, 0, 0]], "relaxed_in": "r²SCAN", "starting_structure": "a calculated one from the Alexandria database"}, "values": {"plasma_frequency_eV": 3.82, "rms_fermi_velocity_1e5_m_per_s": 2.54, "resistivity_times_mean_free_path_1e-16_ohm_m2": 9.37, "lowest_plasma_frequency_eV": 3.68, "highest_plasma_frequency_eV": 3.94, "resistivity_times_mean_free_path_along_best_axis_1e-16_ohm_m2": 9.08, "resistivity_times_mean_free_path_along_worst_axis_1e-16_ohm_m2": 9.96}, "ground_state": {"method": "r²SCAN", "program": "dft", "energy_above_hull_meV_per_atom": 52, "magnetic_order": "none"}, "notes_on_the_results": {"notes": ["The plasma frequency is 3.94 eV at 16° from the normal to the ab plane, 3.83 along b and 3.68 at 16° from a, with a root mean square of 3.82. On their own k-mesh, these sums have 1.19 states per eV and atom at the Fermi level.", "The resistivity times λ is 9.08 × 10⁻¹⁶ Ω m² along b, 9.11 at 19° from the normal to the ab plane and 9.96 at 19° from a, with a harmonic mean of 9.37.", "A check of the slopes at some points suggests that the interpolation makes the plasma frequency about 4% too low."]}, "run_times": {"this_property": ["r²SCAN single point with band energies, 22 runs (9 atoms, 384 k-points): from 9 s (bands at 607 k-points) to 69 s (bands at 897 k-points) on 16 vCPUs, summing to 7.1 min.", "BoltzTraP2, band interpolation and Boltzmann transport, 3 runs (9 atoms): from 6 s (10 bands, 164 irreducible k-points) to 15 s (11 bands, 1,214 irreducible k-points) on 4 vCPUs (AMD EPYC), summing to 27 s.", "BoltzTraP2, band interpolation and Boltzmann transport, 2 runs (9 atoms, 11 bands): 30 s (3,588 irreducible k-points) and 4.7 min (10,226 irreducible k-points) on 32 vCPUs (AMD EPYC).", "Together these used 4.7 vCPU-hours."]}}